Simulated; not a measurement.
{"formula": "Zr5Al3", "space_group": "P6_3/mcm", "property": "orbital make-up of the electronic states", "method": {"name": "r²SCAN, with Löwdin's projections of the states", "program": "our DFT code", "known_error": "In our tests on 61 crystals, our DFT code and VASP agreed within 0.05 eV on a centre and 1 point on a share nine times in ten, but another choice of orbitals often changes a share by 10 to 60% of itself, and typically moves a centre by 0.1 eV, or by 0.3 for an early metal's d and 0.7 for a metal's p."}, "notes": ["Our DFT code projects the states on free atoms' orbitals, made orthogonal by Löwdin's method, and our own script averages over energy, so counts and shares are approximate.", "A shell's centre is the mean energy of the middle 80% of its filled states, over all its element's atoms, and its marks are the means around their 10% and 90% points. Its count includes its share of the bonds, so a formally empty shell has one too.", "Energies are from the Fermi level, and states are counted down to −17 eV. A shell may have gaps between its marks, so its centre is a mean and needn't be a level. Weight in a distant band can pull a mark far out, and the centre too.", "Densities of states are of both spins, and are converged to about 5%, except beside narrow peaks and in dips. Those at the Fermi level are averaged over about 0.1 eV, so beside a steep edge they take in its tail.", "The rest of the states lies in shells that aren't named, such as most elements' outer s, or in no orbital, as between the atoms. Most metals' empty p shells aren't projected on, so their neighbours' counts and shares take in part of that weight.", "The remaining notes are on the crystal's structure and ground state.", "A real form can lie above another if it is made at high pressure or temperature. DFT can also misrank two forms, as r²SCAN puts rutile above anatase, and hcp Co above bcc."], "caution": "The crystal's structure or ground state is in some doubt; see the notes after the results.", "values": {"filled_shells": {"Zr 4d": {"electrons_per_atom": 3.1, "centre_eV": -1.23, "lower_mark_eV": -3.8, "upper_mark_eV": -0.2}, "Al 3p": {"electrons_per_atom": 2.4, "centre_eV": -1.72, "lower_mark_eV": -4.2, "upper_mark_eV": -0.3}}, "states_at_the_fermi_level_per_eV_per_atom": 0.97, "mean_states_per_eV_per_atom_in_ranges_from_the_fermi_level": {"−1.5 to 0 eV": 1.21, "−0.3 to 0 eV": 1.37, "0 to 0.3 eV": 0.58, "0 to 1.5 eV": 0.7}, "shares_at_the_fermi_level_percent": {"Zr 4d": 68, "Al 3p": 24, "the rest": 8}, "states_at_the_fermi_level_per_eV_per_atom_of_its_element": {"Zr 4d": 1.06, "Al 3p": 0.61}}, "structure": {"cell": {"a": 8.322, "c": 5.56}, "sites": [["Zr", "4d", "1/3", "2/3", 0], ["Zr", "6g", 0.2395, 0, 0.25], ["Al", "6g", 0.6071, 0, 0.25]], "relaxed_in": "r²SCAN", "starting_structure": "a calculated one from the Materials Project"}, "ground_state": {"method": "r²SCAN", "program": "our DFT code", "energy_above_hull_meV_per_atom": 61, "magnetic_order": "antiferromagnetic", "kind_of_order_is_decided_in_this_method": false}, "notes_on_the_results": {"notes": ["Within 1.5 eV of the Fermi level the density of states, per eV and atom and averaged over about 0.1 eV, is highest (1.49) at −0.20 eV. It stays above half of that from −1.33 to +0.08 eV. Within 1.5 eV of the Fermi level it is lowest (0.39) at +0.30 eV.", "The remaining notes are on the crystal's structure and ground state.", "Another structure of this formula, one from the Materials Project in space group I4/mcm, lies 38 meV per atom below the crystal.", "The magnetic order is undecided, since the lowest states are too close to rank with confidence. Only some starts reach its moments, and DFT often gives such a metal moments that the real one lacks, so this one's may not be real."]}, "run_times": {"this_property": ["Our DFT code, r²SCAN single point with density of states (32 atoms, 100 k-points, 486-point k-mesh for the density of states, spin-polarised): 3.1 min on 16 vCPUs (AMD EPYC)."]}}